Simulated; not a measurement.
{"material": "amorphous Ge₁₀As₅Se₄₅Te₄₀", "nominal_atomic_percent": {"As": 5.0, "Ge": 10.0, "Se": 45.0, "Te": 40.0}, "how_its_cells_were_made": "A learned potential (a NEP) cooled 6 melts of about 100 atoms (starting temperature 1200 K) at 0.7 K/ps, under 0.3 GPa, and another, PET-MAD, annealed them. VASP, in r²SCAN+rVV10 without spin, then relaxed each glass's atoms and volume at 0 K. The melts were cooled under a load, which was chosen to bring six trial glasses near their measured densities. So fast a quench leaves more disorder than a real glass has, and the composition may really crystallise or unmix.", "cell": "Number 3 of 6. One cell's values scatter about the glass's.", "atoms_in_the_cell": {"As": 4, "Ge": 10, "Se": 45, "Te": 40}, "structure": {"method": "A learned potential's quench, last relaxed in r²SCAN+rVV10 by our DFT code.", "cubic_cell_side_angstrom": 14.819, "positions_angstrom": {"As": [[10.81, 3.15, 6.54], [14.21, 13.27, 9.62], [0.01, 9.99, 8.27], [11.89, 10.61, 14.52]], "Ge": [[13.31, 5.15, 13.22], [1.8, 4.51, 13.84], [11.01, 1.62, 1.54], [14.33, 8.76, 4.41], [11.96, 10.33, 10.15], [9.07, 8.56, 10.94], [10.19, 3.47, 14.0], [11.5, 8.79, 2.34], [10.02, 6.2, 4.59], [3.76, 5.57, 8.4]], "Se": [[12.83, 2.25, 3.01], [7.76, 9.82, 12.37], [6.69, 2.99, 4.85], [7.64, 0.4, 10.33], [0.68, 10.2, 2.87], [14.27, 6.41, 3.9], [10.78, 6.55, 2.37], [0.58, 3.86, 8.77], [14.6, 4.7, 0.35], [11.5, 6.39, 6.46], [12.09, 9.6, 4.51], [13.27, 8.9, 0.75], [8.41, 6.23, 11.01], [12.91, 12.71, 0.37], [3.28, 7.78, 9.12], [3.92, 4.02, 10.18], [11.42, 8.43, 11.47], [2.31, 11.0, 4.38], [6.02, 5.53, 7.67], [13.54, 3.3, 11.73], [3.64, 5.61, 0.2], [4.19, 9.72, 3.75], [3.39, 12.01, 9.37], [8.86, 13.93, 14.63], [4.36, 3.29, 5.13], [10.11, 11.87, 10.37], [10.0, 10.27, 1.25], [7.34, 1.39, 3.22], [1.3, 13.88, 10.94], [0.69, 8.57, 6.47], [14.39, 7.1, 12.4], [9.06, 3.47, 8.17], [1.91, 12.86, 0.93], [9.31, 3.32, 1.37], [0.39, 12.28, 7.56], [7.99, 7.26, 5.25], [11.08, 5.69, 13.69], [13.94, 11.27, 11.05], [9.89, 3.79, 4.43], [9.39, 11.44, 6.03], [11.86, 1.76, 14.12], [9.01, 9.11, 8.62], [12.45, 9.76, 7.91], [6.53, 13.65, 0.04], [1.51, 5.9, 11.85]], "Te": [[11.94, 4.27, 10.0], [10.03, 14.09, 2.09], [3.98, 1.8, 2.03], [9.68, 13.23, 7.6], [0.98, 1.25, 5.68], [6.23, 3.28, 8.97], [2.04, 2.05, 13.25], [4.69, 11.02, 7.39], [7.62, 8.0, 14.47], [1.91, 4.86, 6.68], [5.26, 11.19, 1.89], [5.23, 12.38, 11.16], [13.83, 5.88, 8.77], [3.96, 5.82, 4.54], [2.59, 7.96, 0.3], [8.34, 2.94, 12.24], [4.73, 0.78, 14.35], [1.73, 5.95, 2.82], [3.03, 8.82, 12.5], [6.18, 3.99, 13.49], [13.91, 1.53, 7.6], [5.63, 8.71, 8.52], [2.42, 1.13, 9.74], [14.8, 1.6, 1.5], [9.51, 6.47, 8.12], [11.11, 13.84, 11.71], [10.14, 0.98, 9.95], [12.52, 14.01, 6.41], [3.2, 0.4, 7.25], [6.26, 6.68, 12.41], [6.46, 14.31, 4.76], [7.14, 8.2, 3.03], [10.26, 0.64, 5.58], [7.27, 11.95, 3.61], [6.81, 5.86, 1.58], [0.47, 13.95, 2.73], [6.83, 13.47, 8.57], [0.25, 12.1, 13.91], [3.73, 11.4, 13.35], [3.45, 14.43, 3.5]]}}, "density": {"method": "The volume that VASP's r²SCAN+rVV10 gave after the learned potential's quench.", "known_error": "It was about 4% under the measured density in 32 chalcogenide glasses and films.", "g_per_cm3": 4.94}, "thermal_conductivity": {"method": "Calculated by the harmonic theory of Allen and Feldman, in r²SCAN+rVV10 without spin, by our plane-wave PAW DFT code. That relaxed the cell's atoms again at its volume, to 0.003 eV/Å, and found its force constants by perturbation theory, at 300 eV and Γ. They were interpolated to 4×4×4 wavevectors, with the long-ranged forces of the Born charges. A mode's diffusivity sums its couplings to the others by the heat flux, and we gave that sum's delta function a Gaussian's standard deviation of 0.31 meV, which is four spacings of the lower half of the modes. The modes have Bose–Einstein statistics, and the structure is frozen at every temperature. Anharmonicity, the long free paths of sound waves, any electrons' heat and a film's interfaces are left out.", "known_error": "It usually reads low, and it failed its check on changes. For about 35 chalcogenide glasses and films at room temperature, it gave a median of about 0.75 of the measured value, and 0.6 to 1.15 for eight in ten. Most bulk selenides read about 0.7, as did Ge₂Sb₂Te₅, the best-measured film, while one laboratory's films and two Te-rich glasses mostly read high. It followed the changes among bulk Ge–Ga–Se glasses, but among like tellurides it did worse than assuming none. Other temperatures are unchecked, and many such glasses soften or crystallise below 600 K.", "at_300_k_w_per_m_k": 0.133, "along_x_y_and_z_at_300_k_w_per_m_k": [0.141, 0.128, 0.129], "by_temperature_w_per_m_k": {"100 K": 0.125, "150 K": 0.13, "200 K": 0.131, "250 K": 0.132, "300 K": 0.133, "400 K": 0.133, "500 K": 0.134, "600 K": 0.134}}, "dielectric_response": {"method": "Perturbation theory in r²SCAN+rVV10 by our DFT code, on one shifted k-point, with the ions' part from the harmonic modes at Γ. One soft mode can dominate that part in a cell.", "known_error": "These weren't checked against measurements, and defect levels in a quenched cell's gap can inflate them. In 99 chalcogenide cells the electronic constant was a median 6% above that of a method in VASP, and the static one 9%. In this cell, the program warned that the k-points may be too few for this response.", "electronic_dielectric_constant": 13.1, "static_dielectric_constant": 25.7, "mean_born_charges_e": {"As": 2.04, "Ge": 2.54, "Se": -1.14, "Te": 0.45}}, "run_times": ["r²SCAN+rVV10 relaxation, perturbation theory with a field and Allen–Feldman sums in our DFT code (99 atoms): 1,201 s on 16 vCPUs (AMD EPYC)."]}